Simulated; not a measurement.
{"subject": "Segregation of Ni in place of Ru to the coincidence interface of RuAl(110) with N-terminated TiN(111)", "series": ["Guests in place of Ru at the coincidence interface of RuAl(110) with N-terminated TiN(111), in which the guest changes", "Ni in place of Ru at the interfaces of RuAl (CsCl type), in which the other material or the faces that meet changes"], "method": "Plane-wave PAW r²SCAN, at a cutoff of 510 eV, with no spin–orbit coupling, zero-point energy or entropy. The periodic cell has 303 sites and one guest for every 1.64 nm² of the interface, 8.9 Å from its images. Its size is fixed, and its second interface, whose atoms are held, is 12.1 Å away across the RuAl. The learned potential PET-MAD proposed forms at the interface from 104 starts. r²SCAN relaxed 8 of those forms, mostly the likeliest to be lowest. The perfect crystal, in a cell of 128 sites, was searched likewise. Throughout, the perfect crystal included, the guest replaces one Ru atom. It may prefer another sort of site, which isn't compared here. A guest beside a vacancy wasn't tried, and a large one may lie lower there. Nor was it tried on the sites of the TiN or inside that, where it may lie lower. Relaxations ran to 0.015 eV/Å, looser than the program's default, on 3 k-points with a Gaussian smearing of 0.25 eV. Each energy is a single point on 18 k-points, at a smearing of 0.15 eV, with a search for lower electronic states, extrapolated to no smearing. In those the program solves a few k-points and interpolates to the rest, which isn't its default, and the search's trials take a coarser mesh. The other cells' meshes are about as dense. The other methods are such single points on r²SCAN's lowest structures, scaled to their own volume of RuAl: PBEsol (480 eV, lengths × 0.9975) and RPBE (480 eV, lengths × 1.0131). Neighbours are an element's atoms up to 1.25 times as far as its nearest. A segregation energy is a form's energy less that of the guest's lowest form in the perfect crystal, so a negative one means that the interface binds it. Whether the guest would dissolve or precipitate isn't tested.", "known_errors": "In our tests on 6 cases at interfaces, twice the area moved the lowest segregation energy by 0.04 eV on average (8% of the mean size, and at most 0.11 eV), and the change in the work of separation by 0.07 eV on average (8% of the mean size, and at most 0.18 eV). Harder searches on other potentials found a form over 0.05 eV lower, in the bulk or at the interface, in none of 20 random cases, and on the faces in 4 of 20. None of those tests had a compound wire or SiO2. ", "lab_check": "Too few measurements could be compared to pass or fail our segregation energies at interfaces. Against the only one, a loosely measured enthalpy at Al's interface with Al₂O₃, r²SCAN bound the guest too weakly, by 57% of the measured size.", "clean_interface": {"method": "r²SCAN", "surface_cells_of_wire_and_partner": [13, 21], "angle_between_their_shortest_lattice_vectors_deg": 11.3, "wire_strain_percent": 0, "partner_principal_strains_percent": [1.7, -1.2], "wire_thickness_A": 12.1, "partner_thickness_A": 8.9, "wire_atoms_in_a_full_layer": 26, "wire_atoms_added_at_the_interface": 0, "wires_outer_layers": [{"atoms": 26, "spacing_from_the_partners_first_layer_A": 1.68}], "pairs_across_the_interface": {"Al-N": {"shortest_A": 1.88, "within_2.3_A": {"pairs_per_nm2": 9.2, "mean_A": 2.01}}, "Al-Ti": {"shortest_A": 2.77, "within_3.37_A": {"pairs_per_nm2": 12.8, "mean_A": 3.13}}, "Ru-N": {"shortest_A": 1.94, "within_2.6_A": {"pairs_per_nm2": 14.1, "mean_A": 2.15}}, "Ru-Ti": {"shortest_A": 2.65, "within_3.67_A": {"pairs_per_nm2": 20.2, "mean_A": 3.22}}}, "work_of_separation_J_m2": 2.64, "work_of_parting_one_layer_within_the_wire_J_m2": 4.56, "found_by": "learned potentials' searches over translations and the number of the wire's formula units, with the lowest forms relaxed in r²SCAN. The orientation and termination were chosen, and the interface was kept sharp."}, "in_the_perfect_crystal": [{"form": "in place of Ru", "r²SCAN": {"site_without_the_guest": {"neighbours": "8 Al at a mean 2.58 Å and 6 Ru at a mean 2.98 Å", "Voronoi_volume_A3": 13.3}, "guest_to_neighbours_A": {"Al": [2.59, 2.59, 2.59, 2.59, 2.59, 2.59, 2.59, 2.59], "Ru": [2.95, 2.95, 2.95, 2.95, 2.95, 2.95]}, "guest_Voronoi_volume_A3": 13.2, "largest_move_of_the_host_A": 0.03, "guest_Bader_charge_e": -1.07}}], "at_the_interface": [{"form": "in place of Ru, 0.9 Å from the plane", "such_places_per_nm2": 0.61, "r²SCAN": {"site_without_the_guest": {"neighbours": "1 N at a mean 1.98 Å and 6 Al at a mean 2.56 Å", "Voronoi_volume_A3": 12.3}, "guest_to_neighbours_A": {"N": [1.91], "Al": [2.47, 2.49, 2.52, 2.53, 2.54, 2.58]}, "guest_Voronoi_volume_A3": 11.9, "largest_move_of_the_host_A": 0.1, "guest_Bader_charge_e": -0.75, "segregation_energy_eV": -0.4}}, {"form": "in place of Ru, 0.9 Å from the plane", "such_places_per_nm2": 0.61, "r²SCAN": {"site_without_the_guest": {"neighbours": "1 N at a mean 1.94 Å and 6 Al at a mean 2.58 Å", "Voronoi_volume_A3": 12.6}, "guest_to_neighbours_A": {"N": [1.89], "Al": [2.47, 2.5, 2.5, 2.56, 2.58, 2.62]}, "guest_Voronoi_volume_A3": 12.0, "largest_move_of_the_host_A": 0.07, "guest_Bader_charge_e": -0.78, "segregation_energy_eV": -0.4}}, {"form": "in place of Ru, 0.9 Å from the plane", "such_places_per_nm2": 0.61, "r²SCAN": {"site_without_the_guest": {"neighbours": "1 N at a mean 1.98 Å and 6 Al at a mean 2.59 Å", "Voronoi_volume_A3": 12.8}, "guest_to_neighbours_A": {"N": [1.91], "Al": [2.47, 2.5, 2.55, 2.58, 2.61, 2.67]}, "guest_Voronoi_volume_A3": 12.4, "largest_move_of_the_host_A": 0.1, "guest_Bader_charge_e": -0.68, "segregation_energy_eV": -0.32}}, {"form": "in place of Ru, 0.9 Å from the plane", "such_places_per_nm2": 0.61, "r²SCAN": {"site_without_the_guest": {"neighbours": "1 N at a mean 1.94 Å and 6 Al at a mean 2.58 Å", "Voronoi_volume_A3": 12.6}, "guest_to_neighbours_A": {"N": [1.9], "Al": [2.46, 2.5, 2.56, 2.58, 2.58, 2.58]}, "guest_Voronoi_volume_A3": 12.1, "largest_move_of_the_host_A": 0.09, "guest_Bader_charge_e": -0.75, "segregation_energy_eV": -0.28}}, {"form": "in place of Ru, 0.9 Å from the plane", "such_places_per_nm2": 0.61, "r²SCAN": {"site_without_the_guest": {"neighbours": "1 N at a mean 1.97 Å and 6 Al at a mean 2.58 Å", "Voronoi_volume_A3": 12.7}, "guest_to_neighbours_A": {"N": [1.88], "Al": [2.47, 2.47, 2.53, 2.59, 2.62, 2.63]}, "guest_Voronoi_volume_A3": 12.2, "largest_move_of_the_host_A": 0.08, "guest_Bader_charge_e": -0.8, "segregation_energy_eV": -0.28}}, {"form": "in place of Ru, 0.8 Å from the plane", "such_places_per_nm2": 0.61, "r²SCAN": {"site_without_the_guest": {"neighbours": "2 N at a mean 2.25 Å and 6 Al at a mean 2.61 Å", "Voronoi_volume_A3": 12.8}, "guest_to_neighbours_A": {"N": [1.94], "Al": [2.46, 2.5, 2.57, 2.6, 2.64, 2.66]}, "guest_Voronoi_volume_A3": 12.6, "largest_move_of_the_host_A": 0.15, "guest_Bader_charge_e": -0.61, "segregation_energy_eV": -0.15}}, {"form": "in place of Ru, 2.9 Å from the plane (the roomiest site)", "such_places_per_nm2": 0.61, "r²SCAN": {"site_without_the_guest": {"neighbours": "8 Al at a mean 2.59 Å and 6 Ru at a mean 2.97 Å", "Voronoi_volume_A3": 13.3}, "guest_to_neighbours_A": {"Al": [2.55, 2.57, 2.59, 2.6, 2.61, 2.61, 2.61, 2.65], "Ru": [2.84, 2.89, 2.89, 2.96, 2.96, 2.98]}, "guest_Voronoi_volume_A3": 13.2, "largest_move_of_the_host_A": 0.1, "guest_Bader_charge_e": -0.88, "segregation_energy_eV": 0.08}}, {"form": "in place of Ru, 0.7 Å from the plane (the tightest site)", "such_places_per_nm2": 0.61, "r²SCAN": {"site_without_the_guest": {"neighbours": "3 N at a mean 2.24 Å, 6 Al at a mean 2.63 Å, 1 Ti at a mean 2.65 Å and 4 Ru at a mean 3.00 Å", "Voronoi_volume_A3": 11.9}, "guest_off_that_site_A": 0.43, "guest_to_neighbours_A": {"N": [2.0], "Al": [2.42, 2.44, 2.46, 2.58, 2.65, 2.74], "Ru": [2.75, 2.85, 2.87, 3.31]}, "guest_Voronoi_volume_A3": 11.9, "largest_move_of_the_host_A": 0.2, "guest_Bader_charge_e": -0.66, "segregation_energy_eV": 0.2}}], "lowest_form": {"segregation_energy_eV": {"r²SCAN": -0.4, "PBEsol": -0.41, "RPBE": -0.39}, "agreement": "The methods agree on the sign. In r²SCAN, PBEsol and RPBE the interface binds the guest. They span 0.02 eV, or 5% of the largest."}, "structure": {"about": "The lowest form at the interface, relaxed in r²SCAN, in Å, from the guest outwards. The interface is normal to z.", "cell": [[-2.983, 8.436, 0.0], [-17.896, -4.218, 0.0], [0.043, -0.632, 20.997]], "atoms": "Ni 0.00 0.00 0.00; N -0.39 0.64 1.75; Al -1.42 2.01 0.16; Al -1.48 -0.04 -2.00; Al 1.46 -2.06 0.04; Al 1.50 -0.03 -2.04; Al 1.49 2.05 0.03; Al -1.49 -2.11 0.04; Ru 0.01 2.10 -1.91; Ru 0.02 -2.14 -1.93; Ru -2.88 -0.07 0.17; Ti 0.89 -0.52 2.75; Ru 2.95 -0.03 0.04; N 0.57 -2.32 1.75; N 2.59 -0.05 1.94; N -2.38 -1.63 1.73; Ti -2.07 0.06 2.79; Ti -0.07 2.23 2.90; N 1.70 2.76 1.78; N -1.41 3.31 1.65; N -3.44 1.21 1.75; Ru -2.92 2.09 -1.88; Ru 0.03 -0.04 -4.08; Ti -1.06 -2.76 2.85; Ru 3.02 2.06 -1.94; Ru -2.95 -2.19 -1.92; Ru 3.03 -2.14 -1.93; Ru -0.01 -4.17 0.35; Ru -0.05 4.27 0.26; N -0.76 -1.10 4.09; Ti 2.92 1.62 2.92; N 1.24 1.09 4.13; N -1.74 1.72 4.10; Al -1.45 2.07 -4.06; Al -4.36 2.02 0.12; Ti 1.97 -3.40 2.78; Al 1.54 2.06 -4.06; Al -1.46 -2.15 -4.06; Al -4.42 -0.04 -1.95; Al 1.54 -2.15 -4.07; Al -1.44 4.20 -1.97; Al 1.52 4.19 -1.98; N 3.59 -2.81 1.78; Al -1.42 -4.26 -1.99; Al -4.46 -2.17 0.19; Al 4.49 -2.13 0.11; Al 4.55 -0.04 -2.04; Al 4.54 2.07 0.06; N 2.23 -1.74 4.14; Ti 3.93 -1.14 2.89; Ru -2.94 -0.04 -4.06; N -1.49 -4.49 1.73; Ti -3.09 2.83 2.86; Ru 3.03 -0.05 -4.10; Ru 2.98 4.18 0.17; Ru -2.91 -4.34 0.23; Ti -0.43 0.56 5.32; N 4.60 2.09 1.94; Ti -4.06 -2.18 2.93; N -3.73 -0.49 4.11; Ti 1.95 4.44 2.82; N 0.24 -3.93 4.08; N 0.26 3.93 4.09; Ti 0.59 -2.26 5.28; N -5.36 -1.16 1.82; Ru 0.05 4.18 -4.07; Ti -5.10 0.61 2.81; Ru -5.88 -0.02 0.18; Ru 0.06 -4.26 -4.07; N 5.57 -0.69 1.93; N -2.74 -3.34 4.10; Ti 2.56 -0.03 5.39; Ru 5.97 -0.09 0.07; N 4.24 0.47 4.21; N -4.38 -3.76 1.65; Ti -2.42 -1.68 5.31; Ti 1.57 2.77 5.36; N 3.25 3.32 4.16; Al -4.40 2.07 -4.06; Al -1.44 -0.05 -6.21; Al -4.42 -2.16 -4.06; Al 1.52 -0.06 -6.21; Ti -3.39 1.17 5.32; Al 4.53 2.05 -4.07; Al 4.49 4.16 -2.00; Al 4.55 -2.16 -4.05; Ti -1.41 3.38 5.33; Al -4.44 -4.28 -2.01; Ru 0.06 2.05 -6.18; N 3.59 5.12 1.86; Ti -3.07 -5.00 2.89; Ru -5.89 2.09 -1.94; Ru 0.04 -2.16 -6.18; Ru -5.88 -2.18 -1.89; Ru 3.03 4.17 -4.09; Ru -2.93 -4.27 -4.09; N 0.91 -0.57 6.52; N -4.73 2.29 4.10; Ru 6.03 2.06 -1.95; Ti 5.91 1.03 2.92; Ru 6.05 -2.16 -1.90; Ti 4.88 3.85 2.78; N -2.08 0.04 6.51; N -6.43 1.66 1.73; N -0.09 2.22 6.56; Ti 3.58 -2.88 5.34; N 5.23 -2.32 4.20; Ti -1.45 -4.45 5.34; Ru -2.91 2.05 -6.16; Ru -5.89 -0.05 -4.07; N -1.09 -2.79 6.51; Ru -2.93 -2.16 -6.18; Ru 3.04 2.05 -6.19; Ru 3.04 -2.16 -6.16; Ru 6.04 -0.06 -4.09; Ru -5.90 -4.35 0.27; Ti 4.57 2.15 5.40; Ru 6.13 4.16 0.03; N 2.90 1.60 6.63; N 1.90 -3.37 6.51; N -5.72 -2.73 4.15; Al -1.43 4.17 -6.19; Al -4.40 -0.05 -6.20; Al -7.36 -0.05 -2.01; Al 1.56 4.16 -6.21; Al -7.36 2.02 0.04; Al -1.43 -4.28 -6.19; Ti -5.39 -1.06 5.35; Al 4.54 -0.06 -6.19; Al -7.39 -2.17 0.03; Ti 6.91 -1.75 3.00; N -3.07 2.84 6.52; N 3.91 -1.16 6.59; Ti -7.05 -1.59 2.91; Ti 5.56 -0.62 5.45; Al 7.56 -0.06 -1.99; Al 7.56 2.00 0.02; Ti -0.77 -1.13 7.73; Al 7.55 -2.20 0.26; N -6.71 0.08 4.14; N 7.52 1.51 1.87; Ti -4.41 -3.84 5.35; N 6.22 2.71 4.20; Ti -6.03 -4.40 2.92; N -4.06 -2.19 6.57; Ti 1.21 1.10 7.91; N 6.52 4.43 1.94; N 1.91 4.44 6.57; Ti 3.58 4.98 5.39; N -7.39 -3.27 1.64; N -5.05 0.64 6.54; Ti -1.72 1.70 7.95; Ti 2.22 -1.75 7.86; N -4.72 -5.54 4.11; Ru -5.91 -4.28 -4.09; N 7.23 -0.10 4.21; Ru 0.03 -0.07 -8.37; Ru 6.01 4.16 -4.10; Ti -6.38 1.77 5.33; Ti -3.71 -0.51 7.75; N -8.38 -0.52 1.94; Al -1.39 2.06 -8.27; Al 1.52 -2.18 -8.23; Ti -8.08 1.21 2.85; Al 1.57 2.03 -8.29; Al -1.48 -2.17 -8.28; N 5.24 5.51 4.21; Al -7.37 -2.16 -4.07; Al -7.40 2.06 -4.07; Ti 0.23 -3.91 7.79; Ti 0.23 3.92 7.81; Al 4.54 4.15 -6.21; Al -4.44 -4.28 -6.20; N -3.06 -4.98 6.54; Al -7.39 -4.29 -2.00; Ru -5.92 2.05 -6.16; Al 7.52 2.05 -4.08; N 8.53 -1.29 1.83; Ru -5.90 -2.17 -6.18; Al 7.53 -2.17 -4.06; Ru -8.83 -0.10 0.10; Ru -2.91 -0.03 -8.36; Ru 3.03 -0.07 -8.32; Al 7.55 4.15 -2.08; Ru 6.03 2.05 -6.19; N -0.43 0.43 8.86; Ru 6.05 -2.17 -6.18; Ti 7.83 3.25 2.81; N 5.89 1.03 6.65; Ti -2.74 -3.31 7.85; N -6.41 -6.04 1.75; Ti 4.20 0.49 7.97; Ru 9.06 -0.10 0.17; Ti 3.24 3.30 7.80; N 4.90 3.83 6.61; N 0.56 -2.20 8.79; Ru 0.07 4.16 -8.33; N 2.55 -0.08 8.96; Ru -8.88 2.06 -1.95; Ru -8.86 -2.18 -1.98; Ti 8.88 0.43 2.88; N -2.39 -1.59 8.89; Ru 0.05 -4.28 -8.32; Ti 7.59 1.56 5.39; Ru 8.99 -2.19 -1.91; Ti -4.67 2.31 7.91; N -3.37 1.12 8.79; N 1.46 2.78 8.96; Al -4.44 2.06 -8.19; N -1.45 3.46 8.78; Ti 6.55 4.38 5.40; Al -4.42 -2.16 -8.26; Ti 6.86 6.07 2.97; Al -7.39 -0.06 -6.19; Al 4.56 -2.17 -8.21; Al 4.53 2.03 -8.29; Ti -7.35 -3.26 5.37; N 6.90 -1.79 6.62; Ti 5.23 -2.36 7.88; Al 7.54 -0.06 -6.20; Ru -8.87 -0.05 -4.11; Ru -2.95 -4.27 -8.29; N -7.04 -1.56 6.61; Ru 3.08 4.12 -8.35; N -8.70 -2.13 4.18; N 3.56 -2.85 8.78; Ru 9.02 -0.06 -4.09; N -6.03 -4.37 6.58; Ti -8.36 -0.44 5.39; N -1.38 -4.40 8.85; N -7.69 -4.91 4.16; Ti -5.73 -2.70 7.80; Ti 8.56 -1.21 5.42; Ru -5.91 -0.06 -8.32; Ru 6.06 -0.05 -8.31; Ti -6.36 -6.05 5.37; Ti -6.66 0.12 7.87; N 4.57 2.25 9.08; Ti 6.26 2.72 7.87; N -8.03 1.25 6.58; Al 1.59 -0.09 -10.37; N -5.35 -1.06 8.97; Al -10.32 2.01 0.07; Al -7.39 -4.28 -6.21; N -9.69 0.69 4.18; Ru 0.11 -2.14 -10.35; Al -1.43 -0.66 10.47; Al 7.50 6.26 -4.07; Al 7.51 4.15 -6.21; N 5.59 -0.62 9.03; Ru 0.12 2.03 -10.45; Ti -4.70 -5.52 7.82; Ti 7.21 -0.13 7.86; N 3.56 4.90 8.87; N -4.37 -3.83 9.08; N 7.88 3.26 6.62; Ru -3.02 2.05 -10.30; Ti 5.24 5.49 7.92; Ru 3.11 -2.19 -10.31; N -6.36 1.85 8.79; Ru 3.18 1.32 10.45; Ru -8.90 2.04 -6.20; Ru -2.98 -2.14 -10.43; N 8.88 0.45 6.62; Ru 6.03 4.12 -8.38; Ru 9.02 2.05 -6.18; Ru -5.93 -4.27 -8.38; Ru 9.02 -2.18 -6.21; Al -1.44 4.14 -10.33; Al -1.48 -4.23 -10.30; Al 1.59 4.17 -10.31; Al 4.58 -0.12 -10.27; Al -4.47 -0.03 -10.35; Al -7.37 -2.17 -8.26; Al -7.43 2.04 -8.26; Al 7.51 2.04 -8.27; Al 7.56 -2.18 -8.29; Ti -8.69 -2.10 7.83; N 7.62 1.59 8.99; N 6.60 4.34 8.97; Al -4.41 -4.28 -10.30; Ti -7.69 -4.93 7.79; Al 4.54 4.18 -10.41; N 9.87 -2.39 6.60; Ru -5.95 2.09 -10.36; Ru 6.14 1.32 10.39; N -7.38 -3.34 9.08; Ru 6.04 -2.17 -10.35; Ru -8.90 -0.10 -8.33; N -8.32 -0.33 8.99; Ru -5.87 -2.74 10.45; Ru 9.04 -0.04 -8.35; N 8.54 -1.25 8.98; N -6.40 -5.94 8.90; Ti -9.64 0.72 7.92; Al -7.42 -0.04 -10.31; Al 7.59 -0.10 -10.32; Al 7.52 6.25 -8.33; Al 7.47 4.19 -10.38; Al -7.34 -4.28 -10.47; Ru 6.00 6.28 -10.46; Ru -8.89 2.01 -10.46; Ru 9.04 1.48 10.49"}, "run_times": ["relaxations with the learned potential PET-MAD, which propose the guest's sites, 2 runs (128 to 303 atoms): 53 to 653 s each on 16 vCPUs (AMD EPYC).", "r²SCAN relaxation, 2 runs (128 atoms): 128 to 1,177 s each on 8 vCPUs (AMD EPYC, Intel Xeon).", "r²SCAN single point, with a search for lower electronic states, in the DFT code (128 atoms): 37 s on one H200.", "r²SCAN single point, with a search for lower electronic states, in the DFT code (128 atoms): 313 s on 16 vCPUs (Intel Xeon).", "PBEsol stresses of the perfect crystal, for its lattice, in the DFT code (2 atoms): 5 s on 16 vCPUs (AMD EPYC).", "PBEsol single point, with a search for lower electronic states, in the DFT code (128 atoms): 113 s on 16 vCPUs (AMD EPYC).", "PBEsol single point, with a search for lower electronic states, in the DFT code, 2 runs (128 to 303 atoms): 22 to 37 s each on one H200.", "RPBE stresses of the perfect crystal, for its lattice, in the DFT code (2 atoms): 5 s on 16 vCPUs (AMD EPYC).", "RPBE single point, with a search for lower electronic states, in the DFT code (128 atoms): 137 s on 16 vCPUs (AMD EPYC).", "RPBE single point, with a search for lower electronic states, in the DFT code, 2 runs (128 to 303 atoms): 24 to 40 s each on one H100.", "r²SCAN relaxation, 2 runs (303 atoms): 450 to 972 s each on 16 vCPUs (AMD EPYC, Intel Xeon).", "r²SCAN relaxation, in which at least one calculation stopped for want of memory, 8 runs: 349 to 471 s each on 16 vCPUs (AMD EPYC).", "r²SCAN relaxation, 8 runs (303 atoms): 438 to 1,136 s each on 32 vCPUs (AMD EPYC, Intel Xeon).", "r²SCAN single point, with a search for lower electronic states, in the DFT code (303 atoms): 1,248 s on 32 vCPUs (AMD EPYC).", "r²SCAN single point, with a search for lower electronic states, in the DFT code, 8 runs (303 atoms): 57 to 69 s each on one H100.", "PBEsol single point, with a search for lower electronic states, in the DFT code (303 atoms): 37 s on one H100.", "RPBE single point, with a search for lower electronic states, in the DFT code (303 atoms): 43 s on one H200."]}